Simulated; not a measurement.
{"material": "amorphous SiO₂/largely crystalline HfO₂ with an oxide layer of 75% Ti and 25% Yb", "family": "dipole layers between amorphous silica and largely crystalline hafnia", "design": {"dopant": "Ti", "codopant": "Yb", "share": 25}, "added_cations_1e14_per_cm2": {"Ti": 5.44, "Yb": 1.81}, "method": "Learned potentials made this structure. NEP89 quenched the two films, and PET-MAD relaxed them, and then, with every mass set to 25 u, melted the middle of the stack at 5000 K, held it at 3200 K for 4.5 ps, cooled it to 1400 K in 9 ps and then to 100 K, and relaxed it. r²SCAN in VASP at 420 eV (PAW, Γ point, dipole correction) then relaxed it for up to 12 steps, towards 0.12 eV/Å. Atoms tagged 0 stayed where the potentials put them, and those tagged 2 moved as one body. A threshold shift is the vacuum step of a blank, which is the same stack with a layer of HfO₂, less this stack's. The learned potential is poor for open 4f shells, so it melted Lu in place of Yb, and only the DFT relaxation tells the two apart. There Yb is trivalent, with its 4f electrons held in the core, so their levels are left out of the gap. Our DFT code has no PAW file of Eu, Gd or Yb with 4f in the core, so VASP calculated these cells. The undoped ones are our DFT code's.", "check_against_measurements": "This method missed its check: for six elements, differences between mean shifts were 0.32 V off, where 0.25 was allowed and predicting no change gives 0.44. That supports a large change's direction, and not its size. The other quantities are unchecked. Measured with Ti alone, in other stacks: about +0.25 V for 1 nm of its oxide (Maeng et al., Applied Physics Letters 96, 082905, 2010). No measured shift was compared for Yb.", "limits": "There is no silicon channel, gate metal or fixed charge, and the layer was put at the interface by hand. The potentials have no explicit long-range electrostatics. PET-MAD's energies favour large dipoles more than r²SCAN's do, so it probably exaggerates differences between layers. The slab's free faces can set its gap. The melt's height is fixed by an assumed volume for each oxide, which the added thickness mostly repeats.", "note": "This is one small glass. Its step scatters from glass to glass by 0.6 to 1.2 V, depending on the layer, so only the mean of many is a prediction. A state's shares are of its weight inside VASP's PAW spheres, and another division would give other shares.", "zero_of_the_shifts": "The blank only adds HfO₂ to HfO₂, which should shift nothing, yet its vacuum step lies 0.26 ± 0.05 V from that of the stack with no layer, for an unknown cause. So the zero of these shifts is unsure by about that much, and those from the blank were mostly more negative than the measured ones. This layer's mean shift is negative from the blank and positive from the stack with no layer, so the calculation doesn't show which way it moves a threshold.", "threshold_shift_of_all_cells_V": {"mean": -0.087, "standard_error": 0.07, "cells": 126, "mean_from_the_stack_with_no_layer": 0.182}, "r2SCAN": {"vacuum_step_hafnia_less_silica_eV": -1.387, "slab_gap_eV": 3.228, "highest_filled_state_shares": {"Si": 0.0, "O": 0.95, "Hf": 0.05, "Ti": 0.0, "Yb": 0.0}, "lowest_empty_state_shares": {"Si": 0.0, "O": 0.09, "Hf": 0.05, "Ti": 0.85, "Yb": 0.01}, "threshold_shift_V": -0.006, "largest_force_left_eV_per_angstrom": 0.33, "dopants": {"Ti": {"effective_coordination_number": 4.52, "oxygen_bond_angstrom": 1.89, "share_of_its_oxygens_on_Si": 0.28, "share_of_its_oxygens_on_Hf": 0.64}, "Yb": {"effective_coordination_number": 4.89, "oxygen_bond_angstrom": 2.142, "share_of_its_oxygens_on_Si": 0.2, "share_of_its_oxygens_on_Hf": 0.7}}, "Si_O_Si_bridges": 43, "oxygens_on_one_Si": 10, "O_O_bonds": 0}, "structure_from_the_learned_potentials": {"cell_angstrom": [10.5, 10.5, 29.0], "elements": "Si O O O O O O O O O Si Si O Si O O O O O Si O O Si Si Si O O Si O O O O O Si Si Si Si O O O Si O Si O O Si O Si O O O O O O O Si Si O O Si O Si Si O O Si O O O O O Si Hf Hf O Hf Hf O O O Hf O Hf O O O O O O O O O O O Hf Hf O O O O O O O O O O O Hf O O O Hf O Hf Hf O Hf O O Hf O Hf Hf O O Hf O O Hf O O Hf Hf O Hf O O O Hf O Hf O O Hf O O O O Ti O Ti O Yb O Ti Ti O O Yb O O Ti O O O O Ti", "tags": "01001000000011111010000110011010001111010101011010101011001001100001111011121212221222222221112211222112122112121211121212221112211121211112122111111111111111111111111", "positions_angstrom": [[1.001, 0.464, 6.489], [0.719, 9.134, 10.248], [0.733, 9.462, 5.862], [10.414, 1.648, 6.147], [2.456, 6.344, 13.83], [9.079, 9.995, 8.826], [3.467, 5.588, 7.701], [7.79, 6.24, 5.501], [2.524, 7.428, 5.876], [0.857, 7.606, 7.814], [3.625, 1.691, 6.952], [9.263, 5.832, 6.083], [7.196, 2.48, 17.741], [1.173, 7.708, 10.828], [5.032, 7.048, 14.376], [6.238, 3.918, 11.691], [7.231, 6.553, 11.934], [1.061, 4.887, 8.05], [0.927, 0.411, 13.0], [0.24, 6.236, 8.443], [2.949, 3.075, 7.439], [9.174, 3.035, 8.18], [0.988, 7.881, 6.211], [7.467, 4.994, 11.533], [2.654, 3.742, 11.427], [4.939, 6.402, 5.552], [7.831, 2.153, 6.122], [0.605, 1.569, 11.904], [0.376, 6.541, 10.002], [4.55, 7.909, 7.633], [5.087, 1.747, 10.497], [6.599, 3.22, 8.18], [0.977, 0.293, 8.094], [2.572, 4.368, 8.313], [9.602, 3.868, 13.605], [0.064, 10.366, 9.404], [1.16, 5.905, 13.001], [7.509, 9.124, 10.735], [10.41, 6.859, 5.491], [2.821, 7.645, 10.807], [3.802, 6.824, 6.668], [7.702, 2.288, 10.361], [9.294, 2.764, 6.557], [7.997, 4.803, 9.978], [5.089, 1.95, 6.285], [4.343, 8.228, 10.728], [2.996, 4.122, 9.864], [7.906, 3.385, 9.157], [1.938, 2.289, 11.366], [3.947, 0.714, 8.186], [5.15, 8.442, 12.135], [9.305, 6.053, 7.708], [10.398, 1.011, 10.55], [6.349, 5.993, 7.662], [1.558, 4.884, 11.828], [6.381, 2.31, 11.339], [7.565, 9.588, 9.156], [6.233, 4.165, 5.726], [8.557, 4.537, 12.617], [6.339, 5.727, 6.056], [6.504, 0.295, 8.931], [4.959, 0.518, 9.428], [3.685, 6.337, 14.839], [2.498, 0.951, 6.041], [7.126, 8.416, 8.137], [6.422, 2.822, 6.593], [9.533, 4.225, 5.831], [10.237, 2.637, 12.774], [5.365, 7.243, 9.896], [3.731, 3.674, 12.621], [4.313, 9.707, 10.104], [5.906, 7.376, 8.368], [1.833, 3.149, 19.19], [8.792, 3.176, 19.229], [8.786, 1.145, 19.152], [8.818, 7.043, 23.08], [5.361, 8.161, 19.288], [1.814, 8.297, 21.496], [3.625, 9.535, 19.87], [1.817, 0.322, 21.691], [3.566, 9.709, 21.98], [5.316, 8.297, 21.498], [5.215, 8.459, 15.806], [0.07, 5.893, 23.504], [3.566, 3.086, 23.451], [8.817, 5.57, 21.694], [0.067, 8.333, 23.453], [5.315, 3.047, 21.495], [7.062, 3.085, 23.45], [7.066, 8.336, 23.456], [3.568, 0.646, 23.504], [5.168, 9.611, 17.643], [3.584, 4.255, 19.842], [8.938, 3.312, 14.981], [3.567, 4.458, 21.98], [0.067, 9.708, 21.982], [1.387, 7.203, 17.598], [0.04, 8.107, 15.356], [0.067, 3.085, 23.449], [7.066, 0.646, 23.509], [1.817, 3.048, 21.495], [7.036, 9.488, 19.741], [0.102, 9.548, 19.79], [3.567, 5.895, 23.507], [3.549, 7.045, 19.274], [8.816, 8.297, 21.498], [5.318, 0.322, 21.69], [8.795, 8.966, 15.84], [5.414, 4.646, 17.933], [5.316, 5.572, 21.691], [2.542, 9.599, 15.085], [7.066, 9.708, 21.984], [1.821, 1.113, 19.21], [1.818, 7.042, 23.078], [5.313, 3.188, 19.282], [8.937, 7.121, 17.424], [7.162, 0.445, 18.133], [8.816, 0.321, 21.695], [5.477, 1.148, 19.125], [5.317, 1.793, 23.078], [7.112, 6.976, 19.24], [8.816, 1.794, 23.08], [5.316, 7.043, 23.08], [7.065, 5.896, 23.504], [3.599, 2.435, 18.087], [3.625, 0.456, 18.406], [0.155, 5.078, 13.983], [0.067, 0.646, 23.505], [1.818, 1.795, 23.078], [5.218, 10.239, 14.781], [1.968, 9.606, 17.774], [1.738, 8.171, 19.374], [7.065, 4.459, 21.98], [0.03, 4.243, 19.826], [0.068, 4.459, 21.979], [0.001, 7.002, 19.65], [7.076, 3.999, 19.94], [8.534, 4.624, 17.707], [8.84, 8.138, 19.353], [1.819, 5.573, 21.688], [0.103, 0.517, 18.202], [3.563, 8.336, 23.45], [8.816, 3.047, 21.496], [3.711, 5.616, 17.794], [5.375, 7.069, 17.466], [7.602, 0.239, 16.048], [0.083, 2.524, 18.054], [2.518, 1.907, 15.043], [7.221, 6.232, 17.33], [6.928, 5.164, 15.814], [6.678, 0.602, 14.374], [8.9, 9.565, 17.814], [10.498, 5.613, 17.995], [3.84, 4.923, 15.614], [1.584, 8.472, 16.213], [1.473, 0.528, 14.751], [3.296, 7.36, 16.105], [1.927, 4.643, 17.8], [4.159, 3.095, 14.55], [7.654, 9.338, 13.782], [7.127, 7.88, 16.005], [6.951, 8.325, 12.26], [0.168, 0.141, 16.116], [0.667, 7.313, 12.337], [6.57, 1.39, 12.665], [6.193, 2.43, 15.133], [7.478, 3.501, 16.094]]}, "structure_after_r2SCAN": {"cell_angstrom": [10.5, 10.5, 29.0], "elements": "Si O O O O O O O O O Si Si O Si O O O O O Si O O Si Si Si O O Si O O O O O Si Si Si Si O O O Si O Si O O Si O Si O O O O O O O Si Si O O Si O Si Si O O Si O O O O O Si Hf Hf O Hf Hf O O O Hf O Hf O O O O O O O O O O O Hf Hf O O O O O O O O O O O Hf O O O Hf O Hf Hf O Hf O O Hf O Hf Hf O O Hf O O Hf O O Hf Hf O Hf O O O Hf O Hf O O Hf O O O O Ti O Ti O Yb O Ti Ti O O Yb O O Ti O O O O Ti", "tags": "01001000000011111010000110011010001111010101011010101011001001100001111011121212221222222221112211222112122112121211121212221112211121211112122111111111111111111111111", "positions_angstrom": [[1.001, 0.464, 6.489], [0.719, 9.109, 10.226], [0.733, 9.462, 5.862], [10.414, 1.648, 6.147], [2.399, 6.157, 13.739], [9.079, 9.995, 8.826], [3.467, 5.588, 7.701], [7.79, 6.24, 5.501], [2.524, 7.428, 5.876], [0.857, 7.606, 7.814], [3.625, 1.691, 6.952], [9.263, 5.832, 6.083], [7.224, 2.253, 17.581], [1.176, 7.692, 10.826], [4.949, 6.834, 14.239], [6.241, 3.856, 11.729], [7.299, 6.443, 11.996], [1.061, 4.887, 8.05], [1.163, 0.237, 12.801], [0.24, 6.236, 8.443], [2.949, 3.075, 7.439], [9.174, 3.035, 8.18], [0.988, 7.881, 6.211], [7.494, 4.905, 11.54], [2.635, 3.716, 11.363], [4.939, 6.402, 5.552], [7.831, 2.153, 6.122], [0.734, 1.471, 11.83], [0.378, 6.529, 9.998], [4.55, 7.909, 7.633], [5.075, 1.756, 10.468], [6.599, 3.22, 8.18], [0.977, 0.293, 8.094], [2.572, 4.368, 8.313], [9.659, 3.695, 13.538], [0.067, 10.344, 9.388], [1.075, 5.797, 12.926], [7.52, 9.082, 10.712], [10.41, 6.859, 5.491], [2.825, 7.635, 10.826], [3.802, 6.824, 6.668], [7.718, 2.27, 10.338], [9.294, 2.764, 6.557], [7.964, 4.801, 9.965], [5.089, 1.95, 6.285], [4.348, 8.22, 10.749], [3.024, 4.163, 9.846], [7.906, 3.385, 9.157], [2.021, 2.221, 11.231], [3.947, 0.714, 8.186], [5.164, 8.398, 12.158], [9.305, 6.053, 7.708], [10.404, 0.986, 10.527], [6.349, 5.993, 7.662], [1.433, 4.754, 11.758], [6.391, 2.27, 11.294], [7.565, 9.588, 9.156], [6.233, 4.165, 5.726], [8.632, 4.292, 12.482], [6.339, 5.727, 6.056], [6.504, 0.295, 8.931], [4.953, 0.508, 9.423], [3.625, 6.091, 14.718], [2.498, 0.951, 6.041], [7.126, 8.416, 8.137], [6.422, 2.822, 6.593], [9.533, 4.225, 5.831], [10.434, 2.481, 12.819], [5.378, 7.249, 9.904], [3.709, 3.694, 12.548], [4.328, 9.706, 10.136], [5.906, 7.376, 8.368], [1.884, 2.958, 18.895], [8.859, 2.944, 18.973], [8.884, 0.919, 18.874], [8.88, 6.819, 22.764], [5.356, 7.975, 19.01], [1.876, 8.073, 21.179], [3.697, 9.346, 19.596], [1.879, 0.098, 21.374], [3.628, 9.485, 21.663], [5.378, 8.073, 21.181], [4.974, 8.324, 15.576], [0.132, 5.669, 23.187], [3.628, 2.862, 23.134], [8.879, 5.346, 21.378], [0.129, 8.109, 23.136], [5.377, 2.822, 21.178], [7.125, 2.861, 23.134], [7.128, 8.111, 23.139], [3.63, 0.422, 23.188], [5.159, 9.397, 17.394], [3.684, 4.093, 19.507], [8.972, 3.086, 14.874], [3.629, 4.234, 21.663], [0.129, 9.484, 21.666], [1.174, 7.118, 17.308], [0.013, 8.001, 15.04], [0.129, 2.86, 23.132], [7.128, 0.422, 23.192], [1.879, 2.824, 21.178], [7.099, 9.285, 19.444], [0.162, 9.338, 19.504], [3.629, 5.671, 23.19], [3.53, 6.865, 18.984], [8.878, 8.073, 21.181], [5.381, 0.097, 21.374], [8.71, 8.68, 15.583], [5.578, 4.437, 17.633], [5.378, 5.348, 21.374], [2.847, 9.273, 14.906], [7.128, 9.484, 21.668], [1.888, 0.935, 18.931], [1.88, 6.818, 22.761], [5.433, 2.957, 18.98], [8.888, 6.91, 17.083], [7.256, 0.226, 17.899], [8.878, 0.097, 21.378], [5.533, 0.926, 18.843], [5.379, 1.569, 22.761], [7.115, 6.814, 18.944], [8.878, 1.569, 22.763], [5.378, 6.819, 22.764], [7.127, 5.672, 23.188], [3.667, 2.259, 17.837], [3.684, 0.259, 18.146], [0.085, 4.993, 13.949], [0.129, 0.421, 23.188], [1.88, 1.57, 22.761], [5.332, 10.083, 14.615], [2.087, 9.381, 17.565], [1.747, 7.947, 19.084], [7.127, 4.234, 21.663], [0.082, 4.027, 19.532], [0.13, 4.234, 21.662], [-0.007, 6.776, 19.373], [7.157, 3.79, 19.66], [8.565, 4.362, 17.434], [8.873, 7.922, 19.041], [1.881, 5.348, 21.371], [0.203, 0.293, 17.928], [3.625, 8.112, 23.133], [8.878, 2.823, 21.179], [3.799, 5.34, 17.616], [5.306, 6.853, 17.227], [7.762, 0.085, 15.859], [0.154, 2.306, 17.778], [2.818, 1.65, 14.865], [7.12, 6.101, 17.023], [6.997, 5.022, 15.494], [6.774, 0.498, 14.265], [9.02, 9.351, 17.523], [10.479, 5.396, 17.692], [3.863, 4.68, 15.474], [1.54, 8.316, 15.969], [1.799, 0.267, 14.527], [3.198, 7.058, 16.011], [1.949, 4.513, 17.57], [4.325, 2.955, 14.348], [7.778, 9.186, 13.652], [6.964, 7.781, 15.815], [6.978, 8.229, 12.211], [0.538, -0.065, 15.889], [0.64, 7.248, 12.311], [6.605, 1.285, 12.562], [6.26, 2.24, 15.032], [7.532, 3.377, 15.975]]}, "run_times": ["melt and quench of 2 cells with the learned potential PET-MAD, 64 runs (167 atoms): 2,597 to 5,814 s each on 4 vCPUs (AMD EPYC, Intel Xeon).", "r²SCAN relaxation in VASP, 128 runs (167 atoms): 1,083 to 16,173 s each on 16 vCPUs (AMD EPYC, Intel Xeon).", "HSE06 single point in VASP, 4 runs (167 atoms): 1,856 to 2,210 s each on 16 vCPUs (AMD EPYC, Intel Xeon)."]}